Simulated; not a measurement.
{"material": "monolayer WSe₂ on Hf(10-10)", "family": "contacts to monolayer semiconductors", "design": {"channel": "WSe2", "contact": "Hf", "face": "(10-10)"}, "system": "monolayer WSe₂ on Hf(10-10)", "channel": "WSe₂", "contact": "Hf", "contact_structure": "hcp", "contact_face": "(10-10)", "method": "One unstrained sheet on a slab of the contact, relaxed in r²SCAN+rVV10 by our DFT code, with 0.1 eV of Gaussian smearing, from a structure that the learned potential PET-MAD had chosen and relaxed. The free sheet's HSE06 band edges, with spin–orbit shifts from r²SCAN in VASP, are placed by the electrostatic potential at the sheet's innermost atoms. The values are the cells' weighted mean.", "check_against_measurements": {"summary": "Against published spectra of 18 monolayers on clean conductors (such as those of Bruix et al.), hole barriers were 0.20 eV off (root mean square, and 0.64 at worst), and the change from one channel to another 0.13 eV off, while three monolayer transistors' electron barriers (Xing et al. and Liu et al.) were 0.16 to 0.63 eV under the calculated ones. The change from one contact to another is much less sure: in those spectra it was 0.23 eV off, no better than predicting no change (0.20), and in devices, mostly of thicker flakes that were calculated as one sheet, it was 0.34 eV off against 0.42, a gain that rests on one laboratory's series, with only 5 of 14 large calculated changes measured at half their size or more. One more measured contact gave no result, as its relaxation didn't settle. A later comparison, with one spectrum each of MoSSe, WSSe, PtTe₂, phosphorene, arsenene and PbI₂ (such as that of Sakano et al.), was worse: their hole barriers were 0.38 eV off (0.73 for phosphorene), and a change of channel 0.41 eV, against 0.73 for predicting none. Beyond those, only the dichalcogenides of Mo and W, PtSe₂, InSe and GaSe were compared. The other properties, the metallic compounds and most of the other contacts weren't.", "properties": {"electron barrier": {"bar": "missed, with an error of 0.23 eV in a change of contact in spectra, against 0.20 for predicting no change, though it met the bar in devices and, over all the spectra, for a change of channel", "least_change_taken_as_resolved": "0.45 eV"}, "hole barrier": {"bar": "missed, with an error of 0.23 eV in a change of contact in spectra, against 0.20 for predicting no change, though it met the bar in devices and, over all the spectra, for a change of channel", "least_change_taken_as_resolved": "0.45 eV"}}, "failed": {"a barrier's change between two contacts, against spectra": "an error in a change of 0.23 eV, against a bar of 0.40 and 0.20 for predicting no change, though it beat that against devices"}}, "limits": "This is an ideal, clean and static contact to an undoped sheet, unlike a metal that is evaporated straight onto one. The free sheet's edges are moved rigidly, which leaves out the contact's screening of the gap and the mixing of their states. Barriers read from transistors can be far lower. Only pure Fe, Co and Ni have spin, and no charge density wave is looked for, though a contact's free top layer can relax into one. The sheet can shift one thin slab's work function by up to about 0.3 eV.", "caution": "Some of these results are doubtful; see the notes after them.", "definitions": "The electron barrier is the sheet's conduction edge less the Fermi level, and the hole barrier the Fermi level less its valence edge. The spacing is between the two facing planes of atoms. The work of separation parts the two without letting either relax.", "free_sheet": {"structure": "2H", "lattice_A": [3.299, 3.299], "ionisation_energy_eV": 5.229, "electron_affinity_eV": 3.48}, "values": {"electron_barrier_eV": 0.706, "hole_barrier_eV": 1.043, "work_function_of_slab_underside_eV": 3.935, "vacuum_level_change_on_adding_sheet_eV": 0.241, "rigid_work_of_separation_J_per_m2": 1.455, "spacing_between_outer_planes_A": 2.25}, "cells": [{"contact_thickness": "8 planes", "contact_strains": [0.023, -0.0413], "area_A2": 141.36, "weight": 0.5, "values": {"electron_barrier_eV": 0.709, "hole_barrier_eV": 1.04, "work_function_of_slab_underside_eV": 3.919, "vacuum_level_change_on_adding_sheet_eV": 0.26, "rigid_work_of_separation_J_per_m2": 1.456, "spacing_between_outer_planes_A": 2.25}, "largest_force_eV_per_A": 0.037, "structure_from_learned_potential": {"cell_A": [[0.0, 5.714, 0.0], [-24.741, -2.857, 0.0], [0.0, 0.0, 29.161]], "symbols": ["W", "Se", "Se", "W", "Se", "Se", "W", "Se", "Se", "W", "Se", "Se", "W", "Se", "Se", "W", "Se", "Se", "W", "Se", "Se", "W", "Se", "Se", "W", "Se", "Se", "W", "Se", "Se", "W", "Se", "Se", "W", "Se", "Se", "W", "Se", "Se", "W", "Se", "Se", "W", "Se", "Se", "Hf", "Hf", "Hf", "Hf", "Hf", "Hf", "Hf", "Hf", "Hf", "Hf", "Hf", "Hf", "Hf", "Hf", "Hf", "Hf", "Hf", "Hf", "Hf", "Hf", "Hf", "Hf", "Hf", "Hf", "Hf", "Hf", "Hf", "Hf", "Hf", "Hf", "Hf", "Hf", "Hf", "Hf", "Hf", "Hf", "Hf", "Hf", "Hf", "Hf", "Hf", "Hf", "Hf", "Hf", "Hf", "Hf", "Hf", "Hf", "Hf", "Hf", "Hf", "Hf", "Hf", "Hf", "Hf", "Hf", "Hf", "Hf", "Hf", "Hf", "Hf", "Hf", "Hf", "Hf", "Hf", "Hf", "Hf", "Hf", "Hf", "Hf", "Hf", "Hf"], "positions_A": [[-33.621, -0.171, 19.931], [-33.404, 1.637, 21.65], [-33.455, 1.628, 18.082], [-29.922, -0.119, 19.869], [-30.15, 1.66, 21.64], [-30.082, 1.774, 18.101], [-31.785, 2.419, 19.901], [-31.751, 4.527, 21.411], [-31.793, 4.526, 18.447], [-26.81, -0.368, 20.073], [-26.884, 1.71, 21.606], [-26.716, 1.71, 18.58], [-28.61, 2.74, 19.965], [-28.544, 4.548, 21.705], [-28.301, 4.536, 18.139], [-23.554, -0.177, 20.296], [-23.591, 1.711, 21.985], [-23.336, 1.688, 18.579], [-25.005, 2.756, 20.168], [-25.25, 4.565, 21.9], [-25.019, 4.638, 18.428], [-20.178, -0.203, 20.485], [-20.229, 1.699, 22.148], [-20.134, 1.662, 18.786], [-21.841, 2.6, 20.399], [-21.942, 4.552, 22.043], [-21.783, 4.542, 18.796], [-16.899, -0.266, 20.447], [-16.859, 1.67, 22.1], [-16.955, 1.658, 18.82], [-18.568, 2.65, 20.479], [-18.539, 4.546, 22.161], [-18.569, 4.549, 18.8], [-13.736, -0.161, 20.279], [-13.512, 1.655, 22.002], [-13.758, 1.645, 18.508], [-15.216, 2.605, 20.385], [-15.184, 4.514, 22.064], [-15.353, 4.475, 18.682], [-10.218, -0.194, 19.949], [-10.233, 1.586, 21.741], [-10.47, 1.676, 18.168], [-11.974, 2.402, 20.14], [-11.863, 4.483, 21.665], [-12.156, 4.441, 18.612], [-2.706, 4.096, 16.078], [-0.044, -0.111, 16.414], [-5.517, 2.504, 16.272], [-8.204, 0.989, 16.121], [-13.725, 3.564, 16.257], [-10.996, -0.591, 16.285], [-16.568, 1.901, 16.118], [-19.282, 0.322, 16.296], [-21.953, -1.29, 16.085], [-0.038, 2.776, 15.266], [-22.041, 1.553, 15.247], [-2.782, 1.228, 15.271], [-5.517, -0.351, 15.262], [-10.992, 2.252, 15.299], [-8.26, 3.832, 15.244], [-13.714, 0.694, 15.267], [-16.48, -0.932, 15.25], [-19.25, 3.172, 15.229], [-1.374, 4.92, 13.49], [-23.366, -2.063, 13.49], [-4.124, 3.333, 13.49], [-6.872, 1.746, 13.49], [-12.37, -1.428, 13.49], [-9.621, 0.159, 13.49], [-15.119, 2.698, 13.49], [-17.868, 1.111, 13.49], [-20.617, -0.476, 13.49], [-23.366, 0.794, 12.497], [-20.617, 2.381, 12.497], [-1.374, 2.063, 12.497], [-4.124, 0.476, 12.497], [-9.621, 3.016, 12.497], [-6.872, 4.603, 12.497], [-12.37, 1.428, 12.497], [-15.119, -0.159, 12.497], [-17.868, -1.746, 12.497], [-24.741, -2.857, 10.708], [-21.992, -1.27, 10.708], [-2.749, 4.126, 10.708], [-5.498, 2.539, 10.708], [-10.996, -0.635, 10.708], [-8.247, 0.952, 10.708], [-13.745, 3.492, 10.708], [-16.494, 1.904, 10.708], [-19.243, 0.317, 10.708], [-21.992, 1.587, 9.7], [-19.243, 3.174, 9.7], [0.0, 2.857, 9.7], [-2.749, 1.27, 9.7], [-8.247, 3.809, 9.7], [-5.498, -0.317, 9.7], [-10.996, 2.222, 9.7], [-13.745, 0.635, 9.7], [-16.494, -0.952, 9.7], [-23.366, -2.063, 7.943], [-20.617, -0.476, 7.943], [-1.374, 4.92, 7.943], [-4.124, 3.333, 7.943], [-9.621, 0.159, 7.943], [-6.872, 1.746, 7.943], [-12.37, -1.428, 7.943], [-15.119, 2.698, 7.943], [-17.868, 1.111, 7.943], [-20.617, 2.381, 7.0], [-17.868, -1.746, 7.0], [-23.366, 0.794, 7.0], [-1.374, 2.063, 7.0], [-6.872, 4.603, 7.0], [-4.124, 0.476, 7.0], [-9.621, 3.016, 7.0], [-12.37, 1.428, 7.0], [-15.119, -0.159, 7.0]]}, "structure_after_dft": {"cell_A": [[0.0, 5.714, 0.0], [-24.741, -2.857, 0.0], [0.0, 0.0, 29.161]], "symbols": ["W", "Se", "Se", "W", "Se", "Se", "W", "Se", "Se", "W", "Se", "Se", "W", "Se", "Se", "W", "Se", "Se", "W", "Se", "Se", "W", "Se", "Se", "W", "Se", "Se", "W", "Se", "Se", "W", "Se", "Se", "W", "Se", "Se", "W", "Se", "Se", "W", "Se", "Se", "W", "Se", "Se", "Hf", "Hf", "Hf", "Hf", "Hf", "Hf", "Hf", "Hf", "Hf", "Hf", "Hf", "Hf", "Hf", "Hf", "Hf", "Hf", "Hf", "Hf", "Hf", "Hf", "Hf", "Hf", "Hf", "Hf", "Hf", "Hf", "Hf", "Hf", "Hf", "Hf", "Hf", "Hf", "Hf", "Hf", "Hf", "Hf", "Hf", "Hf", "Hf", "Hf", "Hf", "Hf", "Hf", "Hf", "Hf", "Hf", "Hf", "Hf", "Hf", "Hf", "Hf", "Hf", "Hf", "Hf", "Hf", "Hf", "Hf", "Hf", "Hf", "Hf", "Hf", "Hf", "Hf", "Hf", "Hf", "Hf", "Hf", "Hf", "Hf", "Hf", "Hf", "Hf"], "positions_A": [[-33.598, -0.226, 19.923], [-33.415, 1.608, 21.594], [-33.445, 1.571, 18.053], [-29.96, -0.181, 19.827], [-30.115, 1.594, 21.606], [-30.059, 1.734, 18.06], [-31.748, 2.38, 19.907], [-31.743, 4.477, 21.424], [-31.816, 4.449, 18.4], [-26.763, -0.37, 20.054], [-26.844, 1.672, 21.609], [-26.7, 1.666, 18.508], [-28.559, 2.66, 19.964], [-28.525, 4.519, 21.632], [-28.278, 4.488, 18.118], [-23.553, -0.225, 20.267], [-23.601, 1.662, 21.946], [-23.299, 1.642, 18.504], [-25.008, 2.703, 20.12], [-25.23, 4.507, 21.855], [-24.999, 4.626, 18.352], [-20.135, -0.278, 20.473], [-20.222, 1.639, 22.117], [-20.138, 1.595, 18.759], [-21.85, 2.538, 20.381], [-21.933, 4.502, 22.001], [-21.764, 4.488, 18.759], [-16.918, -0.382, 20.413], [-16.864, 1.584, 22.038], [-16.974, 1.572, 18.766], [-18.575, 2.616, 20.454], [-18.525, 4.473, 22.162], [-18.576, 4.471, 18.725], [-13.717, -0.251, 20.245], [-13.513, 1.572, 21.953], [-13.78, 1.546, 18.455], [-15.202, 2.52, 20.351], [-15.182, 4.426, 22.016], [-15.369, 4.378, 18.609], [-10.278, -0.302, 19.896], [-10.247, 1.507, 21.66], [-10.474, 1.609, 18.127], [-12.001, 2.352, 20.098], [-11.874, 4.401, 21.649], [-12.214, 4.346, 18.495], [-2.671, 4.087, 16.058], [-0.079, -0.184, 16.422], [-5.542, 2.449, 16.247], [-8.148, 0.968, 16.087], [-13.704, 3.592, 16.213], [-11.041, -0.629, 16.219], [-16.602, 1.884, 16.14], [-19.432, 0.442, 16.272], [-21.908, -1.274, 16.11], [-0.069, 2.724, 15.297], [-22.102, 1.573, 15.281], [-2.84, 1.217, 15.311], [-5.546, -0.4, 15.288], [-11.01, 2.216, 15.334], [-8.311, 3.804, 15.294], [-13.75, 0.695, 15.281], [-16.479, -0.939, 15.265], [-19.228, 3.217, 15.249], [-1.374, 4.92, 13.477], [-23.366, -2.063, 13.477], [-4.124, 3.333, 13.477], [-6.872, 1.746, 13.477], [-12.37, -1.428, 13.477], [-9.621, 0.159, 13.477], [-15.119, 2.698, 13.477], [-17.868, 1.111, 13.477], [-20.617, -0.476, 13.477], [-23.366, 0.794, 12.536], [-20.617, 2.381, 12.536], [-1.374, 2.063, 12.536], [-4.124, 0.476, 12.536], [-9.621, 3.016, 12.536], [-6.872, 4.603, 12.536], [-12.37, 1.428, 12.536], [-15.119, -0.159, 12.536], [-17.868, -1.746, 12.536], [-24.741, -2.857, 10.721], [-21.992, -1.27, 10.721], [-2.749, 4.126, 10.721], [-5.498, 2.539, 10.721], [-10.996, -0.635, 10.721], [-8.247, 0.952, 10.721], [-13.745, 3.492, 10.721], [-16.494, 1.904, 10.721], [-19.243, 0.317, 10.721], [-21.992, 1.587, 9.768], [-19.243, 3.174, 9.768], [0.0, 2.857, 9.768], [-2.749, 1.27, 9.768], [-8.247, 3.809, 9.768], [-5.498, -0.317, 9.768], [-10.996, 2.222, 9.768], [-13.745, 0.635, 9.768], [-16.494, -0.952, 9.768], [-23.366, -2.063, 7.98], [-20.617, -0.476, 7.98], [-1.374, 4.92, 7.98], [-4.124, 3.333, 7.98], [-9.621, 0.159, 7.98], [-6.872, 1.746, 7.98], [-12.37, -1.428, 7.98], [-15.119, 2.698, 7.98], [-17.868, 1.111, 7.98], [-20.617, 2.381, 7.087], [-17.868, -1.746, 7.087], [-23.366, 0.794, 7.087], [-1.374, 2.063, 7.087], [-6.872, 4.603, 7.087], [-4.124, 0.476, 7.087], [-9.621, 3.016, 7.087], [-12.37, 1.428, 7.087], [-15.119, -0.159, 7.087]]}}, {"contact_thickness": "10 planes", "contact_strains": [0.023, -0.0413], "area_A2": 141.36, "weight": 0.5, "values": {"electron_barrier_eV": 0.703, "hole_barrier_eV": 1.046, "work_function_of_slab_underside_eV": 3.951, "vacuum_level_change_on_adding_sheet_eV": 0.223, "rigid_work_of_separation_J_per_m2": 1.455, "spacing_between_outer_planes_A": 2.251}, "largest_force_eV_per_A": 0.023, "structure_from_learned_potential": {"cell_A": [[0.0, 5.714, 0.0], [-24.741, -2.857, 0.0], [0.0, 0.0, 31.943]], "symbols": ["W", "Se", "Se", "W", "Se", "Se", "W", "Se", "Se", "W", "Se", "Se", "W", "Se", "Se", "W", "Se", "Se", "W", "Se", "Se", "W", "Se", "Se", "W", "Se", "Se", "W", "Se", "Se", "W", "Se", "Se", "W", "Se", "Se", "W", "Se", "Se", "W", "Se", "Se", "W", "Se", "Se", "Hf", "Hf", "Hf", "Hf", "Hf", "Hf", "Hf", "Hf", "Hf", "Hf", "Hf", "Hf", "Hf", "Hf", "Hf", "Hf", "Hf", "Hf", "Hf", "Hf", "Hf", "Hf", "Hf", "Hf", "Hf", "Hf", "Hf", "Hf", "Hf", "Hf", "Hf", "Hf", "Hf", "Hf", "Hf", "Hf", "Hf", "Hf", "Hf", "Hf", "Hf", "Hf", "Hf", "Hf", "Hf", "Hf", "Hf", "Hf", "Hf", "Hf", "Hf", "Hf", "Hf", "Hf", "Hf", "Hf", "Hf", "Hf", "Hf", "Hf", "Hf", "Hf", "Hf", "Hf", "Hf", "Hf", "Hf", "Hf", "Hf", "Hf", "Hf", "Hf", "Hf", "Hf", "Hf", "Hf", "Hf", "Hf", "Hf", "Hf", "Hf", "Hf", "Hf", "Hf", "Hf", "Hf", "Hf", "Hf", "Hf", "Hf"], "positions_A": [[-45.459, 2.286, 23.164], [-45.427, 4.193, 24.845], [-45.597, 4.155, 21.461], [-42.219, 2.084, 22.922], [-42.108, 4.165, 24.447], [-42.399, 4.123, 21.393], [-43.981, 5.233, 23.06], [-43.758, 7.05, 24.782], [-44.001, 7.039, 21.288], [-39.124, 2.368, 22.714], [-38.908, 4.175, 24.434], [-38.957, 4.166, 20.866], [-40.462, 5.202, 22.732], [-40.478, 6.982, 24.523], [-40.713, 7.072, 20.952], [-35.425, 2.416, 22.655], [-35.654, 4.195, 24.426], [-35.584, 4.308, 20.888], [-37.287, 4.955, 22.686], [-37.255, 7.063, 24.196], [-37.296, 7.062, 21.231], [-32.311, 2.165, 22.86], [-32.386, 4.242, 24.394], [-32.219, 4.242, 21.366], [-34.111, 5.272, 22.752], [-34.047, 7.081, 24.492], [-33.803, 7.068, 20.928], [-29.056, 2.356, 23.082], [-29.091, 4.244, 24.77], [-28.84, 4.221, 21.364], [-30.508, 5.288, 22.955], [-30.751, 7.097, 24.686], [-30.522, 7.169, 21.216], [-25.679, 2.331, 23.267], [-25.73, 4.232, 24.93], [-25.638, 4.195, 21.567], [-27.343, 5.133, 23.182], [-27.442, 7.084, 24.825], [-27.286, 7.075, 21.58], [-22.402, 2.268, 23.227], [-22.362, 4.206, 24.878], [-22.458, 4.193, 21.6], [-24.073, 5.186, 23.259], [-24.04, 7.08, 24.943], [-24.072, 7.084, 21.579], [-2.712, 4.108, 18.868], [-0.044, 0.009, 19.074], [-5.545, 2.428, 19.196], [-8.205, 0.923, 18.86], [-13.701, 3.526, 18.902], [-11.015, -0.672, 19.056], [-16.494, 1.948, 19.066], [-19.223, 0.389, 19.037], [-22.066, -1.272, 18.9], [-0.008, 2.856, 18.014], [-21.978, 1.607, 18.035], [-2.801, 1.236, 18.032], [-5.538, -0.399, 18.05], [-11.016, 2.187, 18.047], [-8.282, 3.768, 18.057], [-13.758, 0.656, 18.029], [-16.489, -0.924, 18.084], [-19.212, 3.233, 18.051], [-1.374, 4.92, 16.277], [-23.366, -2.063, 16.277], [-4.124, 3.333, 16.277], [-6.872, 1.746, 16.277], [-12.37, -1.428, 16.277], [-9.621, 0.159, 16.277], [-15.119, 2.698, 16.277], [-17.868, 1.111, 16.277], [-20.617, -0.476, 16.277], [-23.366, 0.794, 15.287], [-20.617, 2.381, 15.287], [-1.374, 2.063, 15.287], [-4.124, 0.476, 15.287], [-9.621, 3.016, 15.287], [-6.872, 4.603, 15.287], [-12.37, 1.428, 15.287], [-15.119, -0.159, 15.287], [-17.868, -1.746, 15.287], [-24.741, -2.857, 13.475], [-21.992, -1.27, 13.475], [-2.749, 4.126, 13.475], [-5.498, 2.539, 13.475], [-10.996, -0.635, 13.475], [-8.247, 0.952, 13.475], [-13.745, 3.492, 13.475], [-16.494, 1.904, 13.475], [-19.243, 0.317, 13.475], [-21.992, 1.587, 12.512], [-19.243, 3.174, 12.512], [0.0, 2.857, 12.512], [-2.749, 1.27, 12.512], [-8.247, 3.809, 12.512], [-5.498, -0.317, 12.512], [-10.996, 2.222, 12.512], [-13.745, 0.635, 12.512], [-16.494, -0.952, 12.512], [-23.366, -2.063, 10.703], [-20.617, -0.476, 10.703], [-1.374, 4.92, 10.703], [-4.124, 3.333, 10.703], [-9.621, 0.159, 10.703], [-6.872, 1.746, 10.703], [-12.37, -1.428, 10.703], [-15.119, 2.698, 10.703], [-17.868, 1.111, 10.703], [-20.617, 2.381, 9.696], [-17.868, -1.746, 9.696], [-23.366, 0.794, 9.696], [-1.374, 2.063, 9.696], [-6.872, 4.603, 9.696], [-4.124, 0.476, 9.696], [-9.621, 3.016, 9.696], [-12.37, 1.428, 9.696], [-15.119, -0.159, 9.696], [-21.992, -1.27, 7.942], [-19.243, 0.317, 7.942], [-24.741, -2.857, 7.942], [-2.749, 4.126, 7.942], [-8.247, 0.952, 7.942], [-5.498, 2.539, 7.942], [-10.996, -0.635, 7.942], [-13.745, 3.492, 7.942], [-16.494, 1.904, 7.942], [-19.243, 3.174, 7.0], [-16.494, -0.952, 7.0], [-21.992, 1.587, 7.0], [-24.741, 0.0, 7.0], [-5.498, -0.317, 7.0], [-2.749, 1.27, 7.0], [-8.247, 3.809, 7.0], [-10.996, 2.222, 7.0], [-13.745, 0.635, 7.0]]}, "structure_after_dft": {"cell_A": [[0.0, 5.714, 0.0], [-24.741, -2.857, 0.0], [0.0, 0.0, 31.943]], "symbols": ["W", "Se", "Se", "W", "Se", "Se", "W", "Se", "Se", "W", "Se", "Se", "W", "Se", "Se", "W", "Se", "Se", "W", "Se", "Se", "W", "Se", "Se", "W", "Se", "Se", "W", "Se", "Se", "W", "Se", "Se", "W", "Se", "Se", "W", "Se", "Se", "W", "Se", "Se", "W", "Se", "Se", "Hf", "Hf", "Hf", "Hf", "Hf", "Hf", "Hf", "Hf", "Hf", "Hf", "Hf", "Hf", "Hf", "Hf", "Hf", "Hf", "Hf", "Hf", "Hf", "Hf", "Hf", "Hf", "Hf", "Hf", "Hf", "Hf", "Hf", "Hf", "Hf", "Hf", "Hf", "Hf", "Hf", "Hf", "Hf", "Hf", "Hf", "Hf", "Hf", "Hf", "Hf", "Hf", "Hf", "Hf", "Hf", "Hf", "Hf", "Hf", "Hf", "Hf", "Hf", "Hf", "Hf", "Hf", "Hf", "Hf", "Hf", "Hf", "Hf", "Hf", "Hf", "Hf", "Hf", "Hf", "Hf", "Hf", "Hf", "Hf", "Hf", "Hf", "Hf", "Hf", "Hf", "Hf", "Hf", "Hf", "Hf", "Hf", "Hf", "Hf", "Hf", "Hf", "Hf", "Hf", "Hf", "Hf", "Hf", "Hf", "Hf", "Hf"], "positions_A": [[-45.447, 2.216, 23.126], [-45.423, 4.121, 24.791], [-45.613, 4.075, 21.382], [-42.242, 2.048, 22.875], [-42.117, 4.095, 24.426], [-42.455, 4.04, 21.267], [-43.959, 5.154, 23.02], [-43.757, 6.979, 24.726], [-44.021, 6.954, 21.232], [-39.098, 2.321, 22.702], [-38.917, 4.157, 24.372], [-38.943, 4.12, 20.832], [-40.523, 5.104, 22.673], [-40.49, 6.913, 24.438], [-40.713, 7.017, 20.903], [-35.462, 2.365, 22.61], [-35.617, 4.143, 24.389], [-35.555, 4.28, 20.844], [-37.247, 4.93, 22.688], [-37.245, 7.025, 24.205], [-37.314, 6.998, 21.179], [-32.262, 2.179, 22.839], [-32.346, 4.219, 24.395], [-32.202, 4.213, 21.29], [-34.058, 5.207, 22.75], [-34.026, 7.067, 24.416], [-33.777, 7.035, 20.902], [-29.054, 2.319, 23.052], [-29.101, 4.212, 24.726], [-28.805, 4.19, 21.293], [-30.515, 5.254, 22.905], [-30.732, 7.057, 24.642], [-30.5, 7.174, 21.134], [-25.639, 2.275, 23.25], [-25.721, 4.191, 24.896], [-25.641, 4.147, 21.534], [-27.347, 5.091, 23.162], [-27.432, 7.053, 24.784], [-27.267, 7.039, 21.537], [-22.418, 2.171, 23.189], [-22.365, 4.136, 24.815], [-22.477, 4.123, 21.54], [-24.077, 5.166, 23.231], [-24.026, 7.025, 24.936], [-24.078, 7.024, 21.503], [-2.668, 4.118, 18.887], [-0.18, 0.112, 19.047], [-5.572, 2.354, 19.206], [-8.168, 0.911, 18.837], [-13.647, 3.506, 18.866], [-11.037, -0.721, 19.027], [-16.532, 1.914, 18.998], [-19.209, 0.414, 18.984], [-22.092, -1.282, 18.915], [0.013, 2.892, 18.025], [-21.975, 1.603, 18.047], [-2.859, 1.251, 18.054], [-5.57, -0.451, 18.079], [-11.042, 2.141, 18.069], [-8.335, 3.757, 18.091], [-13.804, 0.63, 18.072], [-16.501, -0.957, 18.114], [-19.239, 3.234, 18.052], [-1.374, 4.92, 16.264], [-23.366, -2.063, 16.264], [-4.124, 3.333, 16.264], [-6.872, 1.746, 16.264], [-12.37, -1.428, 16.264], [-9.621, 0.159, 16.264], [-15.119, 2.698, 16.264], [-17.868, 1.111, 16.264], [-20.617, -0.476, 16.264], [-23.366, 0.794, 15.314], [-20.617, 2.381, 15.314], [-1.374, 2.063, 15.314], [-4.124, 0.476, 15.314], [-9.621, 3.016, 15.314], [-6.872, 4.603, 15.314], [-12.37, 1.428, 15.314], [-15.119, -0.159, 15.314], [-17.868, -1.746, 15.314], [-24.741, -2.857, 13.488], [-21.992, -1.27, 13.488], [-2.749, 4.126, 13.488], [-5.498, 2.539, 13.488], [-10.996, -0.635, 13.488], [-8.247, 0.952, 13.488], [-13.745, 3.492, 13.488], [-16.494, 1.904, 13.488], [-19.243, 0.317, 13.488], [-21.992, 1.587, 12.544], [-19.243, 3.174, 12.544], [0.0, 2.857, 12.544], [-2.749, 1.27, 12.544], [-8.247, 3.809, 12.544], [-5.498, -0.317, 12.544], [-10.996, 2.222, 12.544], [-13.745, 0.635, 12.544], [-16.494, -0.952, 12.544], [-23.366, -2.063, 10.72], [-20.617, -0.476, 10.72], [-1.374, 4.92, 10.72], [-4.124, 3.333, 10.72], [-9.621, 0.159, 10.72], [-6.872, 1.746, 10.72], [-12.37, -1.428, 10.72], [-15.119, 2.698, 10.72], [-17.868, 1.111, 10.72], [-20.617, 2.381, 9.758], [-17.868, -1.746, 9.758], [-23.366, 0.794, 9.758], [-1.374, 2.063, 9.758], [-6.872, 4.603, 9.758], [-4.124, 0.476, 9.758], [-9.621, 3.016, 9.758], [-12.37, 1.428, 9.758], [-15.119, -0.159, 9.758], [-21.992, -1.27, 7.981], [-19.243, 0.317, 7.981], [-24.741, -2.857, 7.981], [-2.749, 4.126, 7.981], [-8.247, 0.952, 7.981], [-5.498, 2.539, 7.981], [-10.996, -0.635, 7.981], [-13.745, 3.492, 7.981], [-16.494, 1.904, 7.981], [-19.243, 3.174, 7.091], [-16.494, -0.952, 7.091], [-21.992, 1.587, 7.091], [-24.741, 0.0, 7.091], [-5.498, -0.317, 7.091], [-2.749, 1.27, 7.091], [-8.247, 3.809, 7.091], [-10.996, 2.222, 7.091], [-13.745, 0.635, 7.091]]}}], "notes_on_the_results": {"notes": ["in the first cell, the atoms of the sheet's lowest plane lie from 1.86 to 2.57 Å over the contact's top plane, and the barriers are means over places that differ by up to 0.31 eV", "in the second cell, the atoms of the sheet's lowest plane lie from 1.86 to 2.57 Å over the contact's top plane, and the barriers are means over places that differ by up to 0.32 eV", "the sheet is chemically bound, by over 1 J/m², so mixed states may lie in its gap, and the barriers only say where the free sheet's edges would lie"]}, "run_times": ["starting structure from the learned potential PET-MAD, 2 runs (117 to 135 atoms): 108 to 133 s each on 16 vCPUs (AMD EPYC).", "r²SCAN+rVV10 relaxation in our DFT code, 2 runs (117 to 135 atoms): 2,811 to 4,066 s each on 60 vCPUs (AMD EPYC).", "r²SCAN+rVV10 single point in our DFT code, 2 runs (117 to 135 atoms): 381 to 512 s each on 60 vCPUs (AMD EPYC).", "r²SCAN+rVV10 single points on the whole and its two parts in our DFT code, 2 runs (117 to 135 atoms): 642 to 1,490 s each on 60 vCPUs (AMD EPYC)."]}